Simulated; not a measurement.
{"formula": "HfAgZn", "space_group": "P-6m2", "property": "electric field gradients and quadrupole couplings", "method": {"name": "r²SCAN", "program": "dft", "known_error": "In our tests on 74 crystals, 83 quadrupole couplings of various elements lay typically 10% from the measured ones, and within 25% four times in five, though small ones can be far off."}, "notes": ["The gradients are for atoms at rest. Vzz is the tensor's principal value of largest size. A coupling is the size of eQVzz/h, for the isotope's tabulated quadrupole moment Q (Stone, IAEA, INDC(NDS)-0833, 2021).", "Spin–orbit coupling is left out, which can move the gradients at and beside Hf. In our tests it moved some heavy elements' by next to nothing, and Bi's in Bi₂Se₃ by over half."], "caution": "Some of these results are doubtful; see the notes after them.", "structure": {"cell": {"a": 4.553, "c": 2.912}, "sites": [["Hf", "1a", 0, 0, 0], ["Ag", "1d", "1/3", "2/3", 0.5], ["Zn", "1f", "2/3", "1/3", 0.5]], "relaxed_in": "r²SCAN", "starting_structure": "a calculated one from the Alexandria database"}, "values": {"sites": {"Hf": {"Vzz_1e21_V_per_m2": -7.11, "asymmetry": 0.0, "isotope": "177Hf", "quadrupole_coupling_size_MHz": 579, "highest_NQR_line_MHz": 124}, "Ag": {"Vzz_1e21_V_per_m2": 9.5, "asymmetry": 0.0}, "Zn": {"Vzz_1e21_V_per_m2": 6.7, "asymmetry": 0.0, "Vzz_axis": "along c (towards a neighbouring Zn)", "isotope": "67Zn", "quadrupole_coupling_size_MHz": 19.8, "highest_NQR_line_MHz": 5.93}}}, "ground_state": {"method": "r²SCAN", "program": "dft", "energy_above_hull_meV_per_atom": 91, "magnetic_order": "none"}, "notes_on_the_results": {"notes": ["At Hf and Ag, a coarser mesh of k-points may change the gradient by up to a quarter, or by 0.04 × 10²¹ V/m² where it is small."]}, "run_times": {"this_property": ["r²SCAN single point with electric field gradients (3 atoms, 23,750 k-points): 17 s on 16 vCPUs (Intel Xeon).", "r²SCAN single point with electric field gradients (3 atoms, 9,072 k-points): 42 s on 4 vCPUs (Intel Xeon).", "Together these used 7.3 vCPU-minutes."]}}